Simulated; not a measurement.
{"formula": "Sc2CoNiGa", "space_group": "Imm2", "property": "Bader charges", "method": {"name": "r²SCAN, with Bader's analysis of the density", "program": "our DFT code", "known_error": "In our tests on over 100 crystals, our DFT code's and VASP's mean charges of an element differed by 0.01 e in the median, and by about 0.3 e at most, in perchlorates, where our DFT code's match a calculation with all the electrons."}, "notes": ["A Bader charge is not an oxidation state: in a salt it's usually smaller, and in an alloy it also counts how the atoms share the space.", "Our own script averages the atoms' charges, and gives any maximum of the density on a bond between two like atoms of a non-metal or metalloid to those atoms.", "Electrons between the atoms, as in an electride, count as an atom's unless the density has a maximum there.", "The remaining notes are on the crystal's structure and ground state.", "r²SCAN puts the magnetic metals Cr, Fe and Co too low in energy beside many of their compounds, so one that has been made can seem unstable, most of all where that element is among its competing phases."], "caution": "The crystal's structure or ground state is in some doubt; see the notes after the results.", "structure": {"cell": {"a": 4, "b": 7.554, "c": 5.172}, "sites": [["Sc", "4d", 0, 0.2964, 0], ["Co", "2a", 0, 0, 0.2778], ["Ni", "2a", 0, 0, 0.7329], ["Ga", "2b", 0, 0.5, 0.5078]], "relaxed_in": "r²SCAN", "starting_structure": "a calculated one from the Open Quantum Materials Database"}, "values": {"mean_charges_e": {"Sc": 1.49, "Co": -1.23, "Ni": -1.19, "Ga": -0.57}, "mean_basin_volumes_Å3": {"Sc": 11.3, "Co": 18.7, "Ni": 18.2, "Ga": 18.6}}, "ground_state": {"method": "r²SCAN", "program": "our DFT code", "energy_above_hull_meV_per_atom": 44, "magnetic_order": "antiferromagnetic", "kind_of_order_is_decided_in_this_method": false}, "notes_on_the_results": {"notes": ["The remaining notes are on the crystal's structure and ground state.", "The magnetic order is undecided, since the lowest states are too close to rank with confidence. Only some starts reach its moments, and DFT often gives such a metal moments that the real one lacks, so this one's may not be real."]}, "run_times": {"this_property": ["Our DFT code, r²SCAN single point with Bader charges (10 atoms, 576 k-points, spin-polarised): 73 s on 16 vCPUs (AMD EPYC)."]}}